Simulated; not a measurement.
{"formula": "VRh6Ir2", "space_group": "C2/m", "property": "orbital make-up of the electronic states", "method": {"name": "r²SCAN, with Löwdin's projections of the states", "program": "our DFT code", "known_error": "In our tests on 61 crystals, our DFT code and VASP agreed within 0.05 eV on a centre and 1 point on a share nine times in ten, but another choice of orbitals often changes a share by 10 to 60% of itself, and typically moves a centre by 0.1 eV, or by 0.3 for an early metal's d and 0.7 for a metal's p."}, "notes": ["Our DFT code projects the states on free atoms' orbitals, made orthogonal by Löwdin's method, and our own script averages over energy, so counts and shares are approximate.", "A shell's centre is the mean energy of the middle 80% of its filled states, over all its element's atoms, and its marks are the means around their 10% and 90% points. Its count includes its share of the bonds, so a formally empty shell has one too.", "Energies are from the Fermi level, and states are counted down to −12 eV, or −17 for V 3d. A shell may have gaps between its marks, so its centre is a mean and needn't be a level. Weight in a distant band can pull a mark far out, and the centre too.", "Densities of states are of both spins, and are converged to about 5%, except beside narrow peaks and in dips. Those at the Fermi level are averaged over about 0.1 eV, so beside a steep edge they take in its tail.", "The rest of the states lies in shells that aren't named, such as most elements' outer s, or in no orbital, as between the atoms. Most metals' empty p shells aren't projected on, so their neighbours' counts and shares take in part of that weight.", "These states are calculated without spin–orbit coupling, which would split Ir 5d."], "values": {"filled_shells": {"V 3d": {"electrons_per_atom": 3.8, "centre_eV": -2.48, "lower_mark_eV": -5.4, "upper_mark_eV": -0.5}, "Rh 4d": {"electrons_per_atom": 8.2, "centre_eV": -3.18, "lower_mark_eV": -5.7, "upper_mark_eV": -0.8}, "Ir 5d": {"electrons_per_atom": 7.8, "centre_eV": -3.71, "lower_mark_eV": -6.0, "upper_mark_eV": -0.9}}, "states_at_the_fermi_level_per_eV_per_atom": 0.94, "mean_states_per_eV_per_atom_in_ranges_from_the_fermi_level": {"−1.5 to 0 eV": 1.09, "−0.3 to 0 eV": 0.98, "0 to 0.3 eV": 1.03, "0 to 1.5 eV": 1.12}, "shares_at_the_fermi_level_percent": {"Rh 4d": 67, "Ir 5d": 19, "V 3d": 7, "the rest": 6}, "states_at_the_fermi_level_per_eV_per_atom_of_its_element": {"V 3d": 0.63, "Rh 4d": 0.95, "Ir 5d": 0.8}}, "structure": {"cell": {"a": 13.997, "b": 2.699, "c": 6.74, "beta": 103.63}, "sites": [["V", "2a", 0, 0, 0], ["Rh", "4i", 0.0733, 0, 0.6671], ["Rh", "4i", 0.256, 0, 0.3273], ["Rh", "4i", 0.3396, 0, 0.0047], ["Ir", "4i", 0.4089, 0, 0.6763]], "relaxed_in": "r²SCAN", "starting_structure": "a calculated one from the Alexandria database"}, "ground_state": {"method": "r²SCAN", "program": "our DFT code", "energy_above_hull_meV_per_atom": 43, "magnetic_order": "none"}, "notes_on_the_results": {"notes": ["Within 1.5 eV of the Fermi level the density of states, per eV and atom and averaged over about 0.1 eV, is highest (1.27) at −1.25 eV. Within 1.5 eV of the Fermi level it is lowest (0.94) at the Fermi level."]}, "run_times": {"this_property": ["Our DFT code, r²SCAN single point with density of states (9 atoms, 1,014 k-points, 6,250-point k-mesh for the density of states): 72 s on 16 vCPUs (AMD EPYC)."]}}